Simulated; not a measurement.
{"formula": "Hf6RuAl2", "space_group": "P-62m", "property": "optical response and colour of a metal", "method": {"name": "r²SCAN", "program": "dft", "known_error": "In our tests on 21 metals, its reflectance near 633 nm missed the measured one by 4 percentage points in the median, but by 19 to 28 in copper, TiN and AuAl₂, and in an earlier test by 38 in VN."}, "notes": ["The spectrum is that of independent particles, without local fields or spin–orbit coupling. The free electrons' damping isn't calculated, but taken as 0.1 eV. The transitions between bands are smeared by 0.1 eV, and their lifetimes, which would smooth peaks and dips, are left out.", "A reflectance is a flat surface's at normal incidence, and the colour is that of its mirror reflection in daylight. They and ε are means over polarisations. The film is free-standing and has that mean ε, and the sunlight is AM1.5G. The sphere is far smaller than the wavelength, and a value for a range is a mean over photon energy. The dip is the lowest clear local minimum from 390 to 750 nm, and its place is only rough.", "The lowest plasmon is taken as the first energy at which ε₁ rises through zero with an ε₂ under 2, or under 5 if that zero is sharp. The strongest peak of energy loss can lie far higher. Over 8 eV ε₁ often grazes zero, so the plasmon can be many eV wide, and another zero could have counted. Its energy hasn't been tested against measurement."], "values": {"unscreened_plasma_energy_of_free_electrons_eV": 3.48, "least_unscreened_plasma_energy_over_polarisations_eV": 2.2, "polarisation_of_plasmon_and_onset": "along c", "lowest_plasmon_eV": 16.84, "interband_onset_eV": null, "reflectance_percent": {"450 nm": 49, "550 nm": 48, "633 nm": 48, "650 nm": 50}, "permittivity_at_633_nm": {"ε1": 2.9, "ε2": 17}, "dip_in_reflectance": {"wavelength_nm": 580, "reflectance_percent": 46}, "interband_ε2": {"0.5 eV": 68, "0.75 eV": 42, "1 eV": 30, "1.25 eV": 25, "1.5 eV": 22, "2 eV": 16, "3 eV": 17, "5 eV": 9.8}, "colour_CIELAB": {"L*": 75, "a*": -1, "b*": -2, "C*": 2}, "sunlight_absorbed_by_an_opaque_piece_percent": 44, "daylight_through_a_10_nm_film_percent": 25, "width_of_hyperbolic_range_eV": 0.0, "absorption_of_a_small_sphere_in_water_um2_per_um3": {"400 to 700 nm": 13, "700 to 1350 nm": 5.5}, "mean_interband_ε2_from_800_to_2500_nm": 34}, "structure": {"cell": {"a": 7.941, "c": 3.274}, "sites": [["Hf", "3f", 0.396, 0, 0], ["Hf", "3g", 0.7377, 0, 0.5], ["Ru", "1a", 0, 0, 0], ["Al", "2d", "1/3", "2/3", 0.5]], "relaxed_in": "r²SCAN", "starting_structure": "a calculated one from the Alexandria database"}, "ground_state": {"method": "r²SCAN", "program": "dft", "energy_above_hull_meV_per_atom": 43, "magnetic_order": "none"}, "notes_on_the_results": {"notes": ["The free electrons' plasma energy is 3.48 eV (2.2 across c and 5.2 along c). The plasmon is given for light polarised along c, where the crystal conducts best. That polarisation's ε₁ first rises through zero at 1.97 eV, but with an ε₂ of 12 that is too damped to count as a plasmon. The lowest zero that is sharp, or has little loss, is the plasmon at 16.84 eV.", "For light polarised along c, the ε₂ of the transitions between bands is already over 1 at 0.3 eV, the lowest energy that is looked at, so no onset is given. A clear window, in which it stays under 1 just above the plasmon, is looked for only where the plasmon lies under 5 eV.", "At 633 nm, by axis, ε is 4.5 + 19i across c and −0.29 + 12i along c. Depending on the polarisation, it reflects 50% across c and 45% along c, a contrast of 5 points.", "The absorption of a small sphere of it in water has no strong, clear peak between 0.5 and 5 eV, but rises to 53 μm² per μm³ by 5 eV. The sphere's plasmon needs ε₁ near −3.5 and a small ε₂.", "From 0.35 eV to 1.97 eV, ε₁ is negative for one polarisation and positive for another, and that is the widest of several such stretches. But to count as hyperbolic it has to be larger in size than ε₂ in both, and no such range is 0.05 eV wide. Within that stretch it comes nearest at 1.40 eV, where ε is 6.2 + 25i across c and −10 + 20i along c."]}, "run_times": {"this_property": ["r²SCAN single point with independent-particle optics (9 atoms, 468 k-points, 180 bands, k·p interpolation between the k-points): 2.5 min on 4 vCPUs (AMD EPYC)."]}}